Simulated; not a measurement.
{"material": "anatase TiO₂ with 4 Sc for Ti and 2 O vacancies in 8 formula units, in the lowest arrangement found, stress-free", "wanted": "its permittivity, soft modes and gap, as a capacitor's dielectric", "series": ["anatase TiO₂ with 4 M for Ti and 2 O vacancies in 8 formula units, in the lowest arrangement found, stress-free: M changes", "anatase TiO₂ with n times 2 Sc for Ti and 1 O vacancy, in the lowest arrangement found, stress-free: the share changes", "anatase TiO₂ with 4 Sc for Ti in 8 formula units, made neutral, in the lowest arrangement found, stress-free: what makes it neutral changes"], "method": "Plane-wave PAW DFT in VASP 6.6.1 (a patched build, r10), at 0 K and without spin, in a neutral periodic cell, Ti₄Sc₄O₁₄. It has a cutoff of 600 eV, mostly the GW potentials, a correction for Pulay stress, and 8 k-points, moved a quarter of a step off Γ. The learned potential PET-MAD relaxed all 194 distinct arrangements of the added and missing atoms. It then searched for distortions from 222 shaken starts, and PBEsol relaxed its lowest 4 minima and went on from the lowest. The arrangements had two searches, of which the second and longer favoured symmetric ones, and replaced the first only if PBEsol put it 3 meV per formula unit lower. As the cell repeats, its added Sc atoms form endless rows of sites under 4 Å apart. Each functional relaxed the atoms and the lattice itself, and went on downhill wherever a vibration at Γ was unstable, alone or with a strain, whose stiffness was taken from the learned potential. So only distortions with this cell's period were tried. Force constants are by central differences: along all 63 directions in PBEsol, and along the soft and polar ones (13 in r²SCAN+rVV10 and 13 in the LDA) in the others, with PBEsol's between the rest. Optical permittivities and Born charges are by perturbation theory, which VASP doesn't have for meta-GGAs. So each permittivity that is labelled r²SCAN+rVV10 has that functional's structure and forces, but PBEsol's optical part and Born charges on that structure. For fields of 1 MV/cm, the atoms are relaxed at fixed strain under the field's forces on their zero-field Born charges, with the symmetry that the field leaves. Gaps are on a finer mesh through Γ. A hybrid's is for the r²SCAN+rVV10 structure, as PBEsol's gap there plus the hybrid's change from it on a coarse mesh. The dielectric-dependent hybrid is PBE0 with its share of exact exchange set to 1 over PBEsol's mean optical permittivity there.", "definitions": "Permittivities are relative and at fixed strain, for one domain with classical ions at 0 K, and have no part from moving walls, hopping defects or carriers. a, b and c are the conventional axes of the ideal anatase structure, as this cell deforms them. Where it shears them, values along a, b and c are along the three perpendicular directions that lie nearest to them. A mean is a third of the trace. A numerical range is for every force constant being 0.1 eV/Å² stiffer or softer, and a permittivity is given as over a value where a direction that carries a dipole is too flat to resolve. The permittivity between two fields is the change in electric displacement over the change in field, each applied to the relaxed cell. An axis's soft mode is the lowest transverse vibration that gives at least a tenth of the ions' permittivity along it, or else the one that gives most. Where several give about a tenth, a slight change in the forces can change which that is. A negative frequency is an imaginary one. A polar distortion is one that allows a polarisation which the ions on their ideal sites wouldn't, and may be only a dopant's off-centring. Shifts are from the nearest ideal sites, less the anions' mean shift. Their polarisation has no part from the electrons, and includes that of the atoms that move around a dopant or vacancy, which isn't ferroelectricity. Space groups hold within 0.012 Å, and coordinations are Hoppe's effective ones. A cell's framework is the bonds of the cations on Ti's sites, up to 1.3 times each one's mean length. The cell counts as its phase while it keeps most of the ideal framework's bonds, gains few others, and keeps roughly its shape, so it may be tilted, distorted, or rebuilt around a dopant.", "known_errors": ["Against measurements, where the first method is judged by marks that were set beforehand. In these checks alone, a cell with any polar distortion counts as having a 1/ε of 0, since none of the measured crystals is ferroelectric.", "1/ε of rutile, anatase, SnO₂ and GeO₂ at room temperature, in r²SCAN+rVV10, PBEsol and the LDA: 7 values are off by a mean 27%, 31% and 21%, or with signs −23%, −31% and −19% (mark 20%). That misses.", "1/ε of rutile, titanates and BaZrO₃ under 50 K, in r²SCAN+rVV10, PBEsol and the LDA: 6 values are off by a mean 32%, 49% and 31%, or with signs −27%, −49% and −2.7% (mark 20%). That misses.", "1/ε between undoped oxides or their axes, in r²SCAN+rVV10, PBEsol and the LDA: 20 changes are off by 23%, 24% and 26% of their mean size (mark 50%); the sign is right in 20, 20 and 20 of 20 (mark 80%). That passes. Scored again afterwards, with each polar cell's own permittivity: 20 changes are off by 24%, 26% and 26% of their mean size; the sign is right in 20, 19 and 20 of 20.", "1/ε with doping or alloying, in rutile, perovskites and MgO, where Al in rutile has only a sign, in r²SCAN+rVV10, PBEsol and the LDA: 7 changes are off by 132%, 122% and 136% of their mean size (mark 50%); the sign is right in 8, 5 and 7 of 10 (mark 80%). That misses. Scored again afterwards, with each polar cell's own permittivity: 7 changes are off by 62%, 72% and 63% of their mean size; the sign is right in 8, 6 and 7 of 10.", "SrTiO₃'s permittivity between ±1 MV/cm at room temperature, from a fit that is probably extrapolated, and which of two directions in rutile a field lowers more, in r²SCAN+rVV10, PBEsol and the LDA: 1 value is off by 39%, 54% and 17%, or with signs 39%, 54% and 17% (mark 30%); the sign is right in 1, 1 and 1 of 1 (mark 100%). That misses.", "Undoped oxides' soft modes at room temperature, in r²SCAN+rVV10, PBEsol and the LDA: 11 values are off by a mean 17%, 27% and 15%, or with signs −14%, −27% and −9% (mark 15%). That misses.", "Undoped oxides' lattice constants at room temperature, in r²SCAN+rVV10, PBEsol and the LDA: 12 values are off by a mean 0.2%, 0.3% and 1.2%, or with signs −0.2%, −0.3% and −1.2% (mark 0.5%). That passes.", "Undoped oxides' optical permittivity, which for the first method is PBEsol's on its structure, in r²SCAN+rVV10, PBEsol and the LDA: 7 values are off by a mean 15%, 16% and 15%, or with signs 15%, 16% and 15% (mark 10%). That misses.", "Undoped oxides' gaps, mostly optical ones, in HSE06, the dielectric-dependent hybrid, r²SCAN+rVV10, PBEsol and the LDA: 18 values are off by a mean 8%, 6%, 29%, 42% and 40%, or with signs −2.6%, 3.0%, −29%, −42% and −40% (mark 10%); 11 changes are off by 38%, 20%, 38%, 48% and 43% of their mean size (mark 50%); the sign is right in 10, 11, 10, 9 and 10 of 11 (mark 80%). That passes.", "A ferroelectric cell's permittivity is that of one frozen domain. So a dopant or strain that makes it more polar can lower it here, and yet raise it at room temperature, by bringing the Curie point nearer. No such permittivity has a check against measurements.", "A finer k-mesh moved a soft mode's force constant by up to 0.1 eV/Å² in rutile, anatase and SrTiO₃, which is about 3% of a permittivity of 100, and 30% of one of 1,000. Equivalent axes can differ by as much. Four cases were repeated whole on finer meshes, which moved their gaps by under 1%.", "In the first 63 repeats in Quantum ESPRESSO, with other potentials, PBEsol's 1/ε differed by a median 3%. Soft crystals differed more: KTaO₃'s permittivity was about 330 here and 2,500 there, and BaO's 109 and 75.", "A doped cell is one arrangement, and not an average over them. So the arrangement, and the cell's shape, can decide the sign of a change, and of a trend with the share.", "The learned potential slightly favours polar forms. Of the first 135 cells that were searched again from another seed, two ended lower, by 1 and 4 meV per formula unit. "], "doubts": ["Some of these results are doubtful; see the notes after them."], "static_permittivity_along_a_b_c": {"r²SCAN+rVV10": [13.1, 16.0, 17.3], "PBEsol": [13.7, 16.8, 18.0], "LDA": [13.2, 15.9, 17.1]}, "mean_static_permittivity": {"r²SCAN+rVV10": 15.5, "PBEsol": 16.1, "LDA": 15.4}, "principal_static_permittivities": {"r²SCAN+rVV10": [12.6, 13.4, 20.3], "PBEsol": [13.1, 14.0, 21.3], "LDA": [12.6, 13.5, 20.0]}, "optical_permittivity_along_a_b_c": {"PBEsol on the r²SCAN+rVV10 structure": [4.51, 4.66, 4.8], "PBEsol": [4.5, 4.67, 4.8], "LDA": [4.55, 4.7, 4.85]}, "along c (the most polarisable axis in PBEsol)": {"static_permittivity's_numerical_range": {"r²SCAN+rVV10": [17.2, 17.5], "PBEsol": [17.8, 18.1], "LDA": [17.0, 17.2]}, "permittivity_between_fields_of_±1_MV_per_cm": {"r²SCAN+rVV10": 17.3, "PBEsol": 18.0, "LDA": 17.1}, "polarisation_gained_in_each_field_uC_per_cm2": {"r²SCAN+rVV10": [1.45, 1.45], "PBEsol": [1.5, 1.5], "LDA": [1.42, 1.42]}, "energy_stored_in_each_field_J_per_cm3": {"r²SCAN+rVV10": [0.73, 0.73], "PBEsol": [0.75, 0.75], "LDA": [0.71, 0.71]}}, "soft_mode_along_a_b_c_per_cm": {"r²SCAN+rVV10": [152, 323, 323], "PBEsol": [154, 317, 317], "LDA": [148, 335, 335]}, "its_share_of_the_ions'_permittivity": {"r²SCAN+rVV10": [0.13, 0.39, 0.28], "PBEsol": [0.13, 0.41, 0.29], "LDA": [0.18, 0.39, 0.27]}, "the_cell's_lowest_and_highest_optical_vibration_per_cm": {"PBEsol": [75, 954]}, "gap_eV": {"r²SCAN+rVV10": 4.2, "PBEsol": 3.71, "LDA": 3.68, "HSE06": 5.48, "dielectric-dependent hybrid": 5.89}, "dielectric-dependent_hybrid's_share_of_exact_exchange": 0.215, "space_group": {"r²SCAN+rVV10": "C2/m", "PBEsol": "C2/m", "LDA": "C2/m"}, "a_b_c_A": {"r²SCAN+rVV10": [3.55, 3.94, 10.515], "PBEsol": [3.552, 3.939, 10.483], "LDA": [3.521, 3.899, 10.396]}, "angles_deg": {"r²SCAN+rVV10": [103.6, 88.5, 93.2], "PBEsol": [103.4, 88.7, 93.1], "LDA": [103.5, 88.4, 93.0]}, "volume_per_formula_unit_A3": {"r²SCAN+rVV10": 35.67, "PBEsol": 35.61, "LDA": 34.65}, "mean_polar_shift_of_Ti_along_a_b_c_A": {"r²SCAN+rVV10": [0.0, 0.0, 0.0], "PBEsol": [0.0, 0.0, 0.0], "LDA": [0.0, 0.0, 0.0]}, "what_explains_them_in_r²SCAN+rVV10": {"by_element": {"Sc": {"mean_bond_A": 2.112, "shortest_bond_A": 2.044, "coordination": 5.9, "largest_shift_A": 1.0, "mean_PBEsol_born_charge_along_a_b_c_e": [4.09, 4.0, 4.11]}, "Ti": {"mean_bond_A": 1.841, "shortest_bond_A": 1.794, "coordination": 4.2, "largest_shift_A": 0.24, "mean_PBEsol_born_charge_along_a_b_c_e": [4.34, 4.91, 5.33]}, "O": {"largest_shift_A": 1.23, "mean_PBEsol_born_charge_along_a_b_c_e": [-2.41, -2.54, -2.7]}}, "framework's_bonds": {"ideal": 42, "lost": 2, "new": 4}, "cations_on_the_sites_beside_each_anion_vacancy": ["Sc Ti Ti", "Sc Ti Ti"], "valence_edge": {"over_the_mean_potential_at_the_oxygen_cores_eV": 121.76, "elements'_shares": {"O": 0.96}}, "conduction_edge": {"over_the_mean_potential_at_the_oxygen_cores_eV": 125.96, "elements'_shares": {"Ti": 0.82, "O": 0.1, "Sc": 0.08}}}, "changes": {"from": "anatase TiO₂, stress-free", "1000 over the mean static permittivity": {"r²SCAN+rVV10": 43.7, "PBEsol": 42.6, "LDA": 42.6, "methods_agree_on_the_sign": "yes"}, "the permittivity between fields of ±1 MV/cm along the most polarisable axis": {"r²SCAN+rVV10": -40.0, "PBEsol": -44.6, "LDA": -36.0, "methods_agree_on_the_sign": "yes"}, "the gap, in eV": {"r²SCAN+rVV10": 1.65, "PBEsol": 1.57, "LDA": 1.57, "HSE06": 1.79, "dielectric-dependent hybrid": 2.39, "methods_agree_on_the_sign": "yes"}}, "r²SCAN+rVV10_structure": {"cell_A": [[3.445, 3.808, -0.438], [3.65, -4.01, 0.527], [-0.116, 1.208, -10.445]], "fractional_positions": {"Sc": "0.8864 0.5817 0.5235; 0.8864 0.0817 0.0235; 0.8864 0.1455 0.7114; 0.8864 0.6455 0.2114", "Ti": "0.4902 0.9864 0.4948; 0.2826 0.2409 0.2402; 0.2826 0.7409 0.7402; 0.4902 0.4864 0.9948", "O": "0.0877 0.4884 0.3392; 0.0877 0.4686 0.6659; 0.0877 0.9884 0.8392; 0.3864 0.1136 0.3675; 0.1541 0.3977 0.0834; 0.6186 0.8296 0.6515; 0.0877 0.9686 0.1659; 0.1541 0.8977 0.5834; 0.3864 0.6136 0.8675; 0.6850 0.2587 0.5690; 0.6850 0.7587 0.0690; 0.6850 0.7389 0.3957; 0.6850 0.2389 0.8957; 0.6186 0.3296 0.1515"}}, "notes_on_the_results": {"doubts": ["The anatase cell is partly rebuilt, since its framework has 4 bonds that the ideal phase lacks."]}, "run_times": ["a search with the learned potential PET-MAD (22 atoms): 301 s on 16 vCPUs (AMD EPYC).", "a search with the learned potential PET-MAD (22 atoms): 427 s on 32 vCPUs (AMD EPYC).", "PBEsol relaxation in VASP, 5 runs (22 atoms): 115 to 155 s each on 16 vCPUs (AMD EPYC, Intel Xeon).", "PBEsol forces on displaced atoms in VASP, 2 runs (22 atoms): 934 to 1,016 s each on 16 vCPUs (AMD EPYC).", "r²SCAN+rVV10 relaxation in VASP (22 atoms): 513 s on 16 vCPUs (AMD EPYC).", "PBEsol permittivity and Born charges by perturbation theory in VASP, 2 runs (22 atoms): 659 to 696 s each on 16 vCPUs (AMD EPYC).", "r²SCAN+rVV10 forces on displaced atoms in VASP, 2 runs (22 atoms): 860 to 1,021 s each on 16 vCPUs (AMD EPYC, Intel Xeon).", "r²SCAN+rVV10 relaxation under constant forces in VASP (22 atoms): 891 s on 16 vCPUs (AMD EPYC).", "r²SCAN+rVV10 levels on a fine mesh in VASP (22 atoms): 343 s on 16 vCPUs (Intel Xeon).", "PBEsol relaxation under constant forces in VASP (22 atoms): 110 s on 16 vCPUs (AMD EPYC).", "PBEsol levels on a fine mesh in VASP, 2 runs (22 atoms): 347 to 348 s each on 16 vCPUs (AMD EPYC).", "LDA relaxation in VASP (22 atoms): 172 s on 16 vCPUs (AMD EPYC).", "LDA forces on displaced atoms in VASP (22 atoms): 652 s on 16 vCPUs (AMD EPYC).", "LDA permittivity and Born charges by perturbation theory in VASP (22 atoms): 462 s on 16 vCPUs (AMD EPYC).", "LDA relaxation under constant forces in VASP (22 atoms): 119 s on 16 vCPUs (AMD EPYC).", "LDA levels on a fine mesh in VASP (22 atoms): 240 s on 16 vCPUs (AMD EPYC).", "HSE06 single point in VASP (22 atoms): 614 s on 32 vCPUs (AMD EPYC).", "dielectric-dependent hybrid single point in VASP (22 atoms): 557 s on 32 vCPUs (AMD EPYC).", "a relaxation with the learned potential PET-MAD (22 atoms): 38 s on 8 vCPUs (AMD EPYC)."]}